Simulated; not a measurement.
{"formula": "PbO", "space_group": "P4/nmm", "property": "point defect", "of": {"defect": "Tl on Pb's site"}, "method": {"name": "r²SCAN+rVV10 supercell at one k-point, searched from several starting structures in PBEsol, corrected for its size, and set against HSE06's band edges, with the energies of the states that are stable or nearly so from a larger supercell of 100 atoms", "program": "VASP 6.6.1, with our DFT code for the band edges and the permittivity, and pydefect 0.10.1 for the correction", "known_error": "Twenty-four acceptors' levels were 0.26 eV from measured ones on average, and mostly too deep, and localised holes were up to 0.8 eV too deep; formation energies were 0.5 eV off for Schottky and Frenkel pairs, nearly all in halides, and a like calculation of neutral oxygen vacancies was 0.8 eV off; those tests had no larger supercell, with which 21 acceptors' error fell from 0.22 to 0.16 eV."}, "notes": ["Charges from +1 to −1 were calculated, in a supercell of 48 atoms whose images lie 10.2 Å apart. There, at one mean-value k-point, away from Γ, VASP relaxed seven defect structures with PBEsol, and then, with r²SCAN+rVV10, the best at each charge that the defect held. A relaxation stops, often at its first step in the second functional, once it is predicted to gain under 4 meV more in the first or 8 meV in the second, and that gain is counted. One that runs out of steps may have up to 50 meV left. The size correction (after Kumagai and Oba) uses a static permittivity of 8.5 to 19.5 by axis.", "Spin–orbit coupling is left out, and could move a level in the 6p shell of Tl by half an eV or more, though hardly one in its 6s shell.", "The remaining notes are on the crystal's structure and ground state.", "The gap in r²SCAN+rVV10 is typically 20 to 30% too narrow, by our tests."], "caution": "Some of these results are doubtful; see the notes after them.", "structure": {"origin_choice": 2, "cell": {"a": 3.979, "c": 5.012}, "sites": [["Pb", "2c", 0.25, 0.25, 0.2363], ["O", "2a", 0.75, 0.25, 0]], "relaxed_in": "r²SCAN+rVV10", "starting_structure": "a measured one from the Crystallography Open Database"}, "values": {"host_band_gap_eV": 1.89, "stable_charges": [0, -1], "further_charges_may_be_stable": true, "transition_levels": [{"charges": "0/-1", "above_valence_band_eV": 0.48, "below_conduction_band_eV": 1.42}], "formation_energy_with_fermi_level_at_valence_band_top_eV": {"0": 0.58, "-1": 1.06}, "formation_energy_with_fermi_level_in_mid_gap_eV": 0.11, "growth_for_these_energies": {"favours_the_defect": "most", "chemical_potentials_from_elements_at_0_K_eV": {"Tl": -0.51, "Pb": -1.44}, "in_equilibrium_with": ["O₂ gas at 1000 K and 1 bar", "solid Tl₄O₃ from the Materials Project"]}, "unpaired_electrons": {"0": 1, "-1": 0}}, "ground_state": {"method": "r²SCAN+rVV10", "program": "our DFT code", "energy_above_hull_meV_per_atom": 0, "magnetic_order": "none"}, "notes_on_the_results": {"notes": ["Aligned by the mean electrostatic potential, HSE06's valence-band top lies 0.26 eV below r²SCAN+rVV10's, and its conduction-band bottom 0.13 eV above r²SCAN+rVV10's, whose gap is 1.50 eV with the supercell's settings. These values leave out spin–orbit coupling, which narrows the ground state's gap by 0.05 eV. Unless it is said below, a deep level stays put while those edges move, so its depth changes by that edge's shift.", "With r²SCAN+rVV10, VASP also relaxed the states that are stable or nearly so in a larger supercell, of 100 atoms whose images lie 12.9 Å apart, and corrected them likewise. That changed their energies by 0.00 eV at 0 with the hole trapped and −0.01 eV at −1. The results include those changes, while the structures, the relaxation that follows a capture and any other state's energy are the first cell's. Counting from the valence-band top, the first cell alone gave (0/−1) at 0.49 eV.", "At the level (0/−1) the hole is localised on a single Tl (one with 4 O neighbours), though it is at the point of spreading. Its energy is taken from the orbital that it empties, in the distorted cell with that orbital filled, since r²SCAN would spread it out, and moves with the valence-band top from r²SCAN to HSE06. It isn't known whether the defect can turn positive, since no starting structure put a second hole into the first one's distortion.", "At a charge of −1, it has 4 O at 2.51 Å, where Pb had 4 O at 2.32 Å. At a charge of 0 the defect has the localised hole. 27% of its orbital is on one Tl, with 37% in all on four O nearby. The Tl's 4 bonds to O, of 2.51 Å, shorten by between 0.14 and 0.17 Å. The Tl moves 0.26 Å relative to those neighbours.", "The following capture's numbers are only for information, and aren't settled, since the carrier is loosely trapped, and in GaN such a one's emission came out 0.8 eV too low. At a charge of 0 the defect can capture an electron from the conduction-band bottom, which frees 1.41 eV. The atoms then move, by 4.9 amu^½ Å in mass-weighted distance, and give 0.59 eV to phonons, so the emission peaks at 0.82 eV. Of that relaxation, 0.20 eV is the correction for the cell's size, mostly for the ions' polarisation beyond it. The motion and its forces are only those within the cell. By the forces that set off that motion, the phonons' mean energy is 36 meV, and so the Huang–Rhys factor is 16. That makes the band 0.35 eV wide at half its height in the cold, and 0.44 eV at 300 K. The two states' parabolas cross 0.29 eV up, which is the classical barrier to capture without light. Any error in HSE06's gap passes into these energies.", "O₂ is taken as no richer than at 1000 K and 1 bar, and all else is at 0 K. With the Fermi level less than 0.83 eV below the conduction-band bottom its energy is below zero, so it would form until it had pushed the Fermi level back.", "In GaN, two holes that spread as far over their neighbours as this one still came out about 0.2 eV too deep in the larger supercell. Only the nearest neighbours are listed, so longer bonds may be left out."]}, "run_times": {"this_property": ["Our DFT code, r²SCAN single point, 2 runs (4 atoms): 4 s (108 k-points) and 4 s (490 k-points) on 4 vCPUs (Intel Xeon).", "Our DFT code, r²SCAN single point with band energies, 3 runs (4 atoms): from 3 s (108 k-points, bands at 89 k-points) to 5 s (216 k-points, bands at 4 k-points) on 4 vCPUs, summing to 12 s.", "Our DFT code, HSE06 single point with band energies (4 atoms, 108 k-points, bands at 1 k-point): 11 s on 16 vCPUs (AMD EPYC).", "Our DFT code, r²SCAN DFPT Γ-point phonons, permittivity and Born charges with their ground state (4 atoms, 192 k-points, further k-points of its own for the field's response): 22 s on 4 vCPUs (AMD EPYC).", "pydefect, finite-size charge corrections, 12 runs: 2 to 4 s each on 4 vCPUs (AMD EPYC), summing to 34 s.", "Its runs, timed or not, include those on the perfect crystal, and any on an element, but not those behind its hull of competing phases."]}}